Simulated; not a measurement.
{"formula": "Y3Pd2Pt", "space_group": "P2_1/m", "property": "relaxed structure and formation energy", "method": {"name": "r²SCAN", "program": "our DFT code", "known_error": "On alloys and other crystals with few anions or none in our tests, it missed measured formation enthalpies by 0.05 eV per atom and volumes by 1.5% on average. Its competing phases and elements may have used any of our builds. Put on one zero, their energies agreed within 0.13 meV per atom in nine of ten, but about one magnetic run in fifty ended in another state."}, "notes": ["A learned potential took the relaxation's first steps, and DFT finished it. No distortion of lower symmetry was looked for, except any that an order of spins or orbitals brings, so the crystal may be unstable against one.", "The values with spin–orbit coupling rest on a further run, with no atom moved. All the others leave it out. In our tests on six compounds, our DFT code and VASP differed by 0.01 eV per atom on average in the coupling's effect on the formation energy.", "The hull is built from a list of measured and predicted phases of these elements, in the same method. Most of those were relaxed by a learned potential and then loosely by DFT, which in a few left the potential's cell as it was.", "In our tests the cohesive energies of 22 transition metals missed by 0.4 eV per atom on average, and a compound carries its elements' errors in proportion.", "The states at the Fermi level are averaged over about 0.1 eV.", "A label such as Y1 counts that element's sites, in the structure's order.", "The formation energy is relative to hcp Y (ferromagnetic in r²SCAN, unlike the real metal; the moments lower that metal by about 40 meV per Y atom), fcc Pd (ferromagnetic in r²SCAN, unlike the real metal; the moments lower that metal by about 10 meV per Pd atom) and fcc Pt.", "Our list of phases has no other structure of this formula, so none was compared."], "structure": {"cell": {"a": 5.546, "b": 4.547, "c": 10.626, "beta": 96.74}, "sites": [["Y", "2e", 0.0982, 0.25, 0.2865], ["Y", "2e", 0.2428, 0.25, 0.9578], ["Y", "2e", 0.3867, 0.25, 0.6221], ["Pd", "2e", 0.5897, 0.25, 0.1979], ["Pd", "2e", 0.8547, 0.25, 0.5243], ["Pt", "2e", 0.7306, 0.25, 0.8602]], "relaxed_in": "r²SCAN", "before_relaxation": {"source": "a guess, made by putting other elements into another crystal's structure, and relaxing or resizing it with learned potentials", "space_group": "P2_1/m", "cell": {"a": 5.572, "b": 4.532, "c": 10.664, "beta": 96.7}, "sites": [["Y", "2e", 0.1024, 0.25, 0.2865], ["Y", "2e", 0.2431, 0.25, 0.9586], ["Y", "2e", 0.3826, 0.25, 0.6241], ["Pd", "2e", 0.592, 0.25, 0.1962], ["Pd", "2e", 0.8511, 0.25, 0.5236], ["Pt", "2e", 0.7327, 0.25, 0.8608]]}}, "values": {"formation_energy_eV_per_atom": -1.073, "energy_above_hull_meV_per_atom": 0, "cohesive_energy_eV_per_atom": 5.45, "band_gap_eV": 0.0, "states_at_fermi_level_per_eV_per_atom": 0.6, "unenhanced_sommerfeld_coefficient_mJ_per_K2_per_mol_of_atoms": 1.42, "density_g_per_cm3": 8.42, "volume_Å3_per_atom": 22.18, "magnetic_order": "none", "formation_energy_with_spin_orbit_eV_per_atom": -1.061, "band_gap_with_spin_orbit_eV": 0.0, "states_at_fermi_level_with_spin_orbit_per_eV_per_atom": 0.6, "dimensions_of_bonding": 3, "is_polar": false, "nearest_neighbours_Å": {"Pd–Pd": 2.87, "Y–Pd": 2.87, "Pd–Pt": 2.91, "Y–Pt": 2.91}, "neighbours": {"Y1": "5 Pd at 2.87 to 3.03 Å, 2 Pt at 2.97 Å and 8 Y at 3.67 to 3.79 Å", "Y2": "4 Pt (1 at 2.91, 2 at 2.98 and 1 at 3.01 Å), 3 Pd (1 at 3.01 and 2 at 3.02 Å) and 8 Y at 3.67 to 3.79 Å", "Y3": "6 Pd at 2.91 to 3.01 Å, 1 Pt at 2.98 Å and 8 Y at 3.69 to 3.77 Å", "Pd1": "7 Y at 2.87 to 3.02 Å and 2 Pt at 2.91 Å", "Pd2": "2 Pd at 2.87 Å and 7 Y at 2.91 to 3.03 Å", "Pt": "2 Pd at 2.91 Å and 7 Y at 2.91 to 3.01 Å"}, "lowest_mixture_of_other_formulas": [{"formula": "Y4Pd3Pt", "space_group": "Pm", "share_of_atoms": 0.667, "formation_energy_eV_per_atom": -1.037, "structure_is_from": "OQMD"}, {"formula": "Y2PdPt", "space_group": "Pmc2_1", "share_of_atoms": 0.333, "formation_energy_eV_per_atom": -1.147, "structure_is_by_analogy": true}], "energy_above_that_mixture_meV_per_atom": 0}, "notes_on_the_results": {"notes": ["The relaxed crystal is itself among the listed phases, one built by analogy with a form of Dy₃NiPd₂.", "No lower state came from starting with parallel or opposed spins."]}, "run_times": {"relaxation_and_ground_state": ["The learned potential PET-MAD, first guess at the structure, which DFT may not use (12 atoms): 9 s on 4 vCPUs (AMD EPYC).", "Our DFT code, r²SCAN single point, 2 runs (12 atoms): 17 s (32 k-points, spin-polarised) and 18 s (128 k-points, light settings) on 4 vCPUs (AMD EPYC).", "Our DFT code, r²SCAN single point, 11 runs (12 atoms): from 10 s to 17 s (both of those: 128 k-points, spin-polarised, light settings) on 16 vCPUs (AMD EPYC), summing to 2.5 min.", "Our DFT code, r²SCAN relaxation, 2 runs (12 atoms, 5 steps): 15 s (144 k-points) and 28 s (360 k-points) on 16 vCPUs (AMD EPYC).", "Our DFT code, r²SCAN single point with band energies (12 atoms, 180 k-points, bands at 257 k-points): 18 s on 16 vCPUs (AMD EPYC).", "Our DFT code, r²SCAN single point with density of states (12 atoms, 105 k-points, 840-point k-mesh for the density of states): 16 s on 16 vCPUs (AMD EPYC).", "Our DFT code, r²SCAN+SOC single point with density of states (12 atoms, 105 k-points, 840-point k-mesh for the density of states): 67 s on 16 vCPUs (AMD EPYC).", "Together these used 81 vCPU-minutes."]}}